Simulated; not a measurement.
{"formula": "CaNiAs", "space_group": "P-6m2", "property": "Bader charges", "method": {"name": "r²SCAN, with Bader's analysis of the density", "program": "our DFT code", "known_error": "In our tests on over 100 crystals, our DFT code's and VASP's mean charges of an element differed by 0.01 e in the median, and by about 0.3 e at most, in perchlorates, where our DFT code's match a calculation with all the electrons."}, "notes": ["A Bader charge is not an oxidation state: in a salt it's usually smaller, and in an alloy it also counts how the atoms share the space.", "Our own script averages the atoms' charges, and gives any maximum of the density on a bond between two like atoms of a non-metal or metalloid to those atoms.", "Electrons between the atoms, as in an electride, count as an atom's unless the density has a maximum there."], "values": {"mean_charges_e": {"Ca": 1.43, "Ni": -0.37, "As": -1.06}, "mean_basin_volumes_Å3": {"Ca": 13.7, "Ni": 18.1, "As": 26.1}}, "structure": {"cell": {"a": 3.98, "c": 4.223}, "sites": [["Ca", "1a", 0, 0, 0], ["Ni", "1d", "1/3", "2/3", 0.5], ["As", "1f", "2/3", "1/3", 0.5]], "relaxed_in": "r²SCAN", "starting_structure": "a calculated one from the Alexandria database"}, "ground_state": {"method": "r²SCAN", "program": "our DFT code", "energy_above_hull_meV_per_atom": 0, "magnetic_order": "none"}, "run_times": {"this_property": ["Our DFT code, r²SCAN single point with Bader charges (3 atoms, 4,624 k-points): 19 s on 4 vCPUs (AMD EPYC)."]}}